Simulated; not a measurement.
{"formula": "Co2GaGe", "space_group": "Fm-3m", "property": "magnetic moments under pressure", "method": {"name": "r²SCAN, from cells of slightly less and more volume with the shape and atoms relaxed, at 0 K", "program": "dft", "known_error": "In our tests of r²SCAN on three strongly magnetic metals, the net moment's fall with pressure was within 12% of the measured one in two of them, but three times too small in YFe₂, and in 29 crystals whose d ln m/d ln V was 1 or more, another meta-GGA found no magnetic order in half, and typically differed by a factor of two in the rest."}, "notes": ["The remaining notes are on the crystal's structure and ground state.", "r²SCAN puts the magnetic metals Cr, Fe and Co too low in energy beside many of their compounds, so one that has been made can seem unstable, most of all where that element is among its competing phases.", "r²SCAN can give a metal moments that are too large, or that the real one lacks, and can choose the wrong order."], "values": {"log_moment_slope_with_log_volume": 1.14, "hydrostatic_bulk_modulus_GPa": 182}, "structure": {"cell": {"a": 5.734}, "sites": [["Co", "8c", 0.25, 0.25, 0.25], ["Ga", "4a", 0, 0, 0], ["Ge", "4b", 0.5, 0.5, 0.5]], "relaxed_in": "r²SCAN", "starting_structure": "a calculated one from the Alexandria database"}, "ground_state": {"method": "r²SCAN", "program": "dft", "energy_above_hull_meV_per_atom": 87, "magnetic_order": "ferromagnetic"}, "notes_on_the_results": {"notes": ["With 2% less and more volume (steps of 0.02 in ln V), and the shape and atoms relaxed, in the same magnetic order, the pressure changes by +3.82 and −3.47 GPa, which is a bulk modulus of 182 GPa.", "The integral of the spin density's size, which is 0.47 μB per atom, changes by −2.19% when squeezed and by +2.35% when stretched, so d ln m/d ln V is 1.14. The net moment changes by −0.019 and +0.022 μB per formula unit."]}, "run_times": {"this_property": ["r²SCAN relaxation in a fixed cell, 3 runs (4 atoms, 16×16×16 k-mesh, spin-polarised, 1 step): 6 to 7 s each on 16 vCPUs (AMD EPYC), summing to 20 s."]}}